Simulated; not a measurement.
{"formula": "CaAuBi", "space_group": "P6_3mc", "property": "plasma frequency and Fermi velocity", "method": {"name": "r²SCAN+rVV10", "program": "The DFT code and BoltzTraP2 26.3.1", "known_error": "In our tests on 28 metals, its plasma frequencies missed the measured ones by 13% in the median and were mostly too high, most of all in the magnets Fe and FeSn, at 1.7 and 2.6 times the measured."}, "notes": ["BoltzTraP2 interpolated the bands from 12792 irreducible k-points. The sums over the Fermi surface are at 300 K, without spin–orbit coupling. The plasma frequency is Drude's, unscreened. All electrons are taken to have one mean free path λ, which isn't calculated. Correlations that make electrons heavier are left out.", "The remaining notes are on the crystal's structure and ground state.", "A real form can lie above another if it is made at high pressure or temperature. DFT can also misrank two forms, as r²SCAN puts rutile above anatase, and hcp Co above bcc."], "caution": "Some of these results are doubtful; see the notes after them.", "values": {"plasma_frequency_eV": 1.35, "rms_fermi_velocity_1e5_m_per_s": 6.08, "resistivity_times_mean_free_path_1e-16_ohm_m2": 176, "lowest_plasma_frequency_eV": 0.96, "highest_plasma_frequency_eV": 1.51, "resistivity_times_mean_free_path_along_best_axis_1e-16_ohm_m2": 148, "resistivity_times_mean_free_path_along_worst_axis_1e-16_ohm_m2": 283}, "structure": {"cell": {"a": 4.783, "c": 7.773}, "sites": [["Ca", "2a", 0, 0, 0], ["Au", "2b", "1/3", "2/3", 0.1755], ["Bi", "2b", "1/3", "2/3", 0.7786]], "relaxed_in": "r²SCAN+rVV10", "starting_structure": "a calculated one from the Materials Project"}, "ground_state": {"method": "r²SCAN+rVV10", "program": "dft", "energy_above_hull_meV_per_atom": 38, "magnetic_order": "none"}, "notes_on_the_results": {"notes": ["The plasma frequency is 1.51 eV in the ab plane and 0.96 along c, with a root mean square of 1.35. On their own k-mesh, these sums have 0.048 states per eV and atom at the Fermi level.", "The resistivity times λ is 148 × 10⁻¹⁶ Ω m² in the ab plane and 283 along c, with a harmonic mean of 176.", "In this method it has few carriers, whose number rests on a slight overlap of the bands, so these figures are only rough.", "The remaining notes are on the crystal's structure and ground state.", "The crystal lies 38 meV per atom above another structure of this formula, a measured one (COD 1510599) in space group F-43m."]}, "run_times": {"this_property": ["r²SCAN+rVV10 single point with band energies, 2 runs (6 atoms, 320 k-points): 15 s (bands at 56 k-points) and 22 s (bands at 120 k-points) on 4 vCPUs (AMD EPYC).", "r²SCAN+rVV10 single point with band energies, 19 runs (6 atoms, 320 k-points): from 10 s (bands at 320 k-points) to 50 s (bands at 1,828 k-points) on 16 vCPUs, summing to 8.6 min.", "BoltzTraP2, band interpolation and Boltzmann transport, 5 runs (6 atoms, 4 bands): from 4 s (56 irreducible k-points) to 27 s (1,820 irreducible k-points) on 4 vCPUs (AMD EPYC), summing to 50 s.", "BoltzTraP2, band interpolation and Boltzmann transport, 2 runs (6 atoms, 4 bands): 2.7 min (4,878 irreducible k-points) and 24 min (12,792 irreducible k-points) on 32 vCPUs.", "Together these used 17 vCPU-hours."]}}